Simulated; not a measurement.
{"formula": "Y4RuGe8", "space_group": "Pmm2", "property": "electric field gradients and quadrupole couplings", "method": {"name": "r²SCAN", "program": "dft", "known_error": "In our tests on 74 crystals, 83 quadrupole couplings of various elements lay typically 10% from the measured ones, and within 25% four times in five, though small ones can be far off."}, "notes": ["The gradients are for atoms at rest. Vzz is the tensor's principal value of largest size. A coupling is the size of eQVzz/h, for the isotope's tabulated quadrupole moment Q (Stone, IAEA, INDC(NDS)-0833, 2021). A site's number counts its element's sites in the structure's order."], "caution": "Some of these results are doubtful; see the notes after them.", "values": {"sites": {"Y1": {"Vzz_1e21_V_per_m2": -2.98, "asymmetry": 0.48}, "Y2": {"Vzz_1e21_V_per_m2": 1.51, "asymmetry": 0.99}, "Y3": {"Vzz_1e21_V_per_m2": -1.52, "asymmetry": 0.12}, "Y4": {"Vzz_1e21_V_per_m2": 3.62, "asymmetry": 0.33}, "Ru": {"Vzz_1e21_V_per_m2": 3.66, "asymmetry": 0.18, "isotope": "101Ru", "quadrupole_coupling_size_MHz": 40.7, "highest_NQR_line_MHz": 12.1}, "Ge1": {"Vzz_1e21_V_per_m2": -15.3, "asymmetry": 0.04, "Vzz_axis": "along c", "isotope": "73Ge", "quadrupole_coupling_size_MHz": 72.5, "highest_NQR_line_MHz": 12.1}, "Ge2": {"Vzz_1e21_V_per_m2": 4.68, "asymmetry": 0.36, "Vzz_axis": "along a", "isotope": "73Ge", "quadrupole_coupling_size_MHz": 22.2, "highest_NQR_line_MHz": 3.66}, "Ge3": {"Vzz_1e21_V_per_m2": -10.7, "asymmetry": 0.63, "Vzz_axis": "along b", "isotope": "73Ge", "quadrupole_coupling_size_MHz": 50.6, "highest_NQR_line_MHz": 8.16}, "Ge4": {"Vzz_1e21_V_per_m2": 19.2, "asymmetry": 0.3, "Vzz_axis": "along a", "isotope": "73Ge", "quadrupole_coupling_size_MHz": 91.1, "highest_NQR_line_MHz": 15.1}, "Ge5": {"Vzz_1e21_V_per_m2": -12.1, "asymmetry": 0.04, "Vzz_axis": "along b", "isotope": "73Ge", "quadrupole_coupling_size_MHz": 57.2, "highest_NQR_line_MHz": 9.53}, "Ge6": {"Vzz_1e21_V_per_m2": 20.8, "asymmetry": 0.23, "Vzz_axis": "along b", "isotope": "73Ge", "quadrupole_coupling_size_MHz": 98.5, "highest_NQR_line_MHz": 16.3}, "Ge7": {"Vzz_1e21_V_per_m2": -9.36, "asymmetry": 0.89, "Vzz_axis": "along b", "isotope": "73Ge", "quadrupole_coupling_size_MHz": 44.4, "highest_NQR_line_MHz": 6.89}, "Ge8": {"Vzz_1e21_V_per_m2": -17.0, "asymmetry": 0.05, "Vzz_axis": "along c", "isotope": "73Ge", "quadrupole_coupling_size_MHz": 80.6, "highest_NQR_line_MHz": 13.4}}}, "structure": {"cell": {"a": 3.971, "b": 4.147, "c": 16.412}, "sites": [["Y", "1a", 0, 0, 0], ["Y", "1b", 0, 0.5, 0.4899], ["Y", "1c", 0.5, 0, 0.2064], ["Y", "1d", 0.5, 0.5, 0.7008], ["Ru", "1a", 0, 0, 0.7874], ["Ge", "1a", 0, 0, 0.3516], ["Ge", "1a", 0, 0, 0.6395], ["Ge", "1b", 0, 0.5, 0.153], ["Ge", "1b", 0, 0.5, 0.8653], ["Ge", "1c", 0.5, 0, 0.5425], ["Ge", "1c", 0.5, 0, 0.8678], ["Ge", "1d", 0.5, 0.5, 0.0533], ["Ge", "1d", 0.5, 0.5, 0.3452]], "relaxed_in": "r²SCAN", "starting_structure": "a calculated one from the Alexandria database"}, "ground_state": {"method": "r²SCAN", "program": "dft", "energy_above_hull_meV_per_atom": 72, "magnetic_order": "none"}, "notes_on_the_results": {"notes": ["By Löwdin's projections, Ge4's p orbital along the axis of Vzz holds 0.75 electrons, and the two across it 1.00 each on average; Ge6's p orbital along the axis of Vzz holds 0.73 electrons, and the two across it 0.98 each on average; Ge8's p orbital along the axis of Vzz holds 1.13 electrons, and the two across it 0.79 each on average. These counts move charge from anions to cations, so they compare only between sites with like neighbours, and to about 0.03 electron. In our tests such counts followed large changes of a gradient, but not always those of about 10%.", "At Y1, Y2, Y3, Y4 and Ru, a coarser mesh of k-points may change the gradient by up to a quarter, or by 0.04 × 10²¹ V/m² where it is small.", "Where the asymmetry is near 1, Vzz's sign and axis say little."]}, "run_times": {"this_property": ["r²SCAN single point with electric field gradients, 2 runs (13 atoms): 11 s (324 k-points) and 26 s (720 k-points) on 16 vCPUs (AMD EPYC).", "r²SCAN single point (13 atoms, 324 k-points): 18 s on 16 vCPUs (AMD EPYC).", "Together these used 15 vCPU-minutes."]}}